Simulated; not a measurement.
{"formula": "CuAuSeS3", "space_group": "P2_1/m", "property": "effective masses", "method": {"name": "r²SCAN without spin–orbit coupling or phonons, as the bare bands' conductivity masses, averaged over each edge's carriers at 300 K", "program": "The DFT code and BoltzTraP2 26.3.1"}, "notes": ["A carrier's mass is the harmonic mean over directions.", "The distance to the next band is the least at one k-point, among the states within 0.1 eV of the edge.", "Spin–orbit coupling on its heavy atoms can change the masses markedly.", "Coordinates of k are in the reciprocal axes of the conventional cell.", "The remaining notes are on the crystal's structure and ground state.", "r²SCAN puts Cu's and Ag's filled d levels too high, so such a compound's gap is typically 0.6 to 1.1 eV too narrow, and can close."], "caution": "Some of these results are doubtful; see the notes after them.", "structure": {"cell": {"a": 4.621, "b": 6.937, "c": 7.746, "beta": 96.67}, "sites": [["Cu", "2e", 0.4333, 0.25, 0.3497], ["Au", "2a", 0, 0, 0], ["Se", "2e", 0.6463, 0.25, 0.0762], ["S", "2e", 0.5919, 0.25, 0.6392], ["S", "4f", 0.1271, 0.5137, 0.3071]], "relaxed_in": "r²SCAN", "starting_structure": "a calculated one from the Open Quantum Materials Database"}, "values": {"electron_mass_mₑ": 0.8, "electron_masses_by_direction_mₑ": {"at 5° from c": 0.41, "at 5° from the normal to the bc plane": 1.1, "along b": 2.5}, "electron_density_of_states_mass_mₑ": 1.2, "effective_density_of_conduction_states_at_300_K_per_cm3": 3.3e+19, "conduction_bottom_at": "Γ", "distance_to_the_next_conduction_band_eV": 0.7, "hole_mass_mₑ": 1.0, "hole_masses_by_direction_mₑ": {"at 3° from the normal to the ab plane": 0.59, "along b": 1.7, "at 3° from a": 1.7}, "hole_density_of_states_mass_mₑ": 2.5, "effective_density_of_valence_states_at_300_K_per_cm3": 1e+20, "valence_top_at": "near k = (0.44, 0, 0.14)", "distance_to_the_next_valence_band_eV": 0.23}, "ground_state": {"method": "r²SCAN", "program": "dft", "energy_above_hull_meV_per_atom": 47, "magnetic_order": "none"}, "notes_on_the_results": {"notes": ["The gap of these bands, 0.52 eV, is well under HSE06's with spin–orbit coupling, 1.09, so their edges may be other states than the real ones, or have other shapes."], "on_the_method": {"known_error": "These bands' gap is far from HSE06's, which our tests don't cover, and a light band's mass can then be off by a factor of two or more."}}, "run_times": {"this_property": ["r²SCAN single point with band energies, 5 runs (12 atoms, 90 k-points): from 10 s (bands at 73 k-points) to 19 s (bands at 320 k-points) on 16 vCPUs (AMD EPYC), summing to 74 s.", "r²SCAN single point with band energies, 2 runs (12 atoms, 90 k-points): 16 s (bands at 1 k-point) and 21 s (bands at 28 k-points) on 4 vCPUs (AMD EPYC).", "BoltzTraP2, band interpolation and Boltzmann transport (12 atoms, 5 bands, 611 irreducible k-points): 27 s on 4 vCPUs (AMD EPYC).", "Together these used 24 vCPU-minutes."]}}